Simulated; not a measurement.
{"formula": "RbMgCl3·6H2O", "space_group": "C2/c", "property": "electric field gradients and quadrupole couplings", "method": {"name": "r²SCAN", "program": "dft", "known_error": "In our tests on 74 crystals, 83 quadrupole couplings of various elements lay typically 10% from the measured ones, and within 25% four times in five, though small ones can be far off."}, "notes": ["The gradients are for atoms at rest. Vzz is the tensor's principal value of largest size. A coupling is the size of eQVzz/h, for the isotope's tabulated quadrupole moment Q (Stone, IAEA, INDC(NDS)-0833, 2021). A site's number counts its element's sites in the structure's order.", "Our tests had no ²H. Where water or a CH₃, NH₃ or NH₄ group turns, a measured coupling is an average, and can be far smaller.", "The remaining notes are on the crystal's structure and ground state.", "The gap in r²SCAN is typically 20 to 30% too narrow, by our tests."], "values": {"sites": {"Rb": {"Vzz_1e21_V_per_m2": 0.67, "asymmetry": 0.64, "isotope": "87Rb", "quadrupole_coupling_size_MHz": 2.17, "highest_NQR_line_MHz": 1.15}, "Mg": {"Vzz_1e21_V_per_m2": 0.24, "asymmetry": 0.52, "isotope": "25Mg", "quadrupole_coupling_size_MHz": 1.15, "highest_NQR_line_MHz": 0.328}, "O1": {"Vzz_1e21_V_per_m2": -15.1, "asymmetry": 0.71, "isotope": "17O", "quadrupole_coupling_size_MHz": 9.36, "highest_NQR_line_MHz": 2.6}, "O2": {"Vzz_1e21_V_per_m2": -15.1, "asymmetry": 0.71, "isotope": "17O", "quadrupole_coupling_size_MHz": 9.33, "highest_NQR_line_MHz": 2.59}, "O3": {"Vzz_1e21_V_per_m2": -15.2, "asymmetry": 0.71, "isotope": "17O", "quadrupole_coupling_size_MHz": 9.4, "highest_NQR_line_MHz": 2.61}, "H1": {"Vzz_1e21_V_per_m2": 3.73, "asymmetry": 0.14, "isotope": "2H", "quadrupole_coupling_size_MHz": 0.258, "highest_NQR_line_MHz": 0.202}, "H2": {"Vzz_1e21_V_per_m2": 3.8, "asymmetry": 0.14, "isotope": "2H", "quadrupole_coupling_size_MHz": 0.262, "highest_NQR_line_MHz": 0.206}, "H3": {"Vzz_1e21_V_per_m2": 3.73, "asymmetry": 0.14, "isotope": "2H", "quadrupole_coupling_size_MHz": 0.258, "highest_NQR_line_MHz": 0.202}, "H4": {"Vzz_1e21_V_per_m2": 3.78, "asymmetry": 0.14, "isotope": "2H", "quadrupole_coupling_size_MHz": 0.261, "highest_NQR_line_MHz": 0.205}, "H5": {"Vzz_1e21_V_per_m2": 3.75, "asymmetry": 0.14, "isotope": "2H", "quadrupole_coupling_size_MHz": 0.259, "highest_NQR_line_MHz": 0.203}, "H6": {"Vzz_1e21_V_per_m2": 3.8, "asymmetry": 0.14, "isotope": "2H", "quadrupole_coupling_size_MHz": 0.263, "highest_NQR_line_MHz": 0.206}, "Cl1": {"Vzz_1e21_V_per_m2": -2.58, "asymmetry": 0.7, "Vzz_axis": "at 89° to the line to its nearest atom, an H", "isotope": "35Cl", "quadrupole_coupling_size_MHz": 5.09, "highest_NQR_line_MHz": 2.75}, "Cl2": {"Vzz_1e21_V_per_m2": -2.58, "asymmetry": 0.12, "Vzz_axis": "at 88° to the line to its nearest atom, an H", "isotope": "35Cl", "quadrupole_coupling_size_MHz": 5.09, "highest_NQR_line_MHz": 2.55}}}, "structure": {"cell": {"a": 9.312, "b": 9.546, "c": 13.312, "beta": 90.13}, "sites": [["Rb", "4e", 0, 0.4989, 0.25], ["Mg", "4a", 0, 0, 0], ["O", "8f", 0.0888, 0.0112, 0.6413], ["O", "8f", 0.0938, 0.1879, 0.464], ["O", "8f", 0.1809, 0.1026, 0.9494], ["H", "8f", 0.0614, 0.2819, 0.4811], ["H", "8f", 0.1225, 0.0703, 0.1784], ["H", "8f", 0.135, 0.0923, 0.6717], ["H", "8f", 0.1529, 0.1983, 0.4043], ["H", "8f", 0.1951, 0.1528, 0.8865], ["H", "8f", 0.2237, 0.4212, 0.0259], ["Cl", "4b", 0, 0.5, 0], ["Cl", "8f", 0.2457, 0.2406, 0.254]], "relaxed_in": "r²SCAN", "starting_structure": "a calculated one from the Materials Project"}, "ground_state": {"method": "r²SCAN", "program": "dft", "energy_above_hull_meV_per_atom": 0, "magnetic_order": "none"}, "notes_on_the_results": {"notes": ["By Löwdin's projections, Cl1's p orbital along the axis of Vzz holds 1.95 electrons, and the two across it 1.87 each on average; Cl2's p orbital along the axis of Vzz holds 1.95 electrons, and the two across it 1.87 each on average. These counts move charge from anions to cations, so they compare only between sites with like neighbours, and to about 0.03 electron. In our tests an imbalance of under 0.2 electron followed the gradient poorly.", "The remaining notes are on the crystal's structure and ground state.", "The crystal's relaxation began in space group P1 with 46 atoms in the primitive cell, and ended within 0.03 Å of the higher symmetry of space group C2/c."]}, "run_times": {"this_property": ["r²SCAN single point with electric field gradients (46 atoms, 64 k-points): 33 s on 16 vCPUs (Intel Xeon).", "r²SCAN single point (46 atoms, 64 k-points): 24 s on 16 vCPUs (AMD EPYC).", "Together these used 15 vCPU-minutes."]}}